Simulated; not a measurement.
{"formula": "Cr2Rh5Ir", "space_group": "Amm2", "property": "magnetocrystalline anisotropy and orbital moments", "method": {"name": "r²SCAN with spin–orbit coupling, in the projected form, by second variation, summed by tetrahedra, without the spins' canting", "program": "dft", "known_error": "On 20 ferromagnetic metals in our tests, given their measured structures and orders, it had the measured easy direction for 16 and the anisotropy constant within a factor of two for 10, but another order can reverse its sign. r²SCAN has no unique form for spins that can tilt. On 60 random magnets with small cells, in the DFT code but with smearing, older PAW data and coarser k-meshes, the spin–orbit part in its multicollinear form, which we trust less, differed from the projected form's by a median of 21%, and had the other sign for 6."}, "notes": ["With so heavy an element, second variation can be a third off a self-consistent result.", "The anisotropy is for 0 K, and includes the dipolar energy. We haven't tested the orbital moments against measurements.", "The remaining notes are on the crystal's structure and ground state.", "r²SCAN puts the magnetic metals Cr, Fe and Co too low in energy beside many of their compounds, so one that has been made can seem unstable, most of all where that element is among its competing phases.", "r²SCAN can give a metal moments that are too large, or that the real one lacks, and can choose the wrong order."], "caution": "The crystal's structure or ground state is in some doubt; see the notes after the results.", "structure": {"cell": {"a": 4.297, "b": 5.388, "c": 9.357}, "sites": [["Cr", "2a", 0, 0, 0], ["Cr", "2b", 0.5, 0, 0.3349], ["Rh", "2a", 0, 0, 0.4994], ["Rh", "4d", 0, 0.2475, 0.2514], ["Rh", "4e", 0.5, 0.2479, 0.0838], ["Ir", "2b", 0.5, 0, 0.8358]], "relaxed_in": "r²SCAN", "starting_structure": "a calculated one from the Open Quantum Materials Database"}, "values": {"anisotropy_constant_MJ_per_m3": 2.32, "anisotropy_energy_meV_per_magnetic_atom": 0.78, "easy_axis": "[3 0 −1]", "hard_axis": "[1 0 0.64]", "direction_is_clear_of_the_k_point_error": true, "orbital_moments_μB": {"spins along [3 0 −1]": {"Cr1": 0.021, "Cr2": 0.026, "Rh1": -0.018, "Rh2": -0.005, "Ir": 0.061}, "spins along b": {"Cr1": 0.04, "Cr2": 0.009, "Rh1": -0.002, "Rh2": -0.008, "Ir": -0.002}}}, "ground_state": {"method": "r²SCAN", "program": "dft", "energy_above_hull_meV_per_atom": 25, "magnetic_order": "antiferromagnetic", "kind_of_order_is_decided_in_this_method": false}, "notes_on_the_results": {"notes": ["In the calculated order, spins are opposed in half of the Cr1–Cr2 pairs at 3.78 Å and in half at 3.80 Å. An element's sites are numbered as they come in the structure. The real crystal's pattern can be another.", "Spin–orbit coupling is added to the collinear state by second variation. In r²SCAN the spin moments within atomic spheres are Cr1 ±2.47, Cr2 ±2.48, Rh1 ±0.04, Ir ±0.03 μB.", "The easiest direction is [3 0 −1]. Spins along b cost 0.78 meV per magnetic atom more, and along [1 0 0.64], the hardest, 0.92. The barrier between the first two is K = 2.32 MJ/m³, to within about 0.10 from the k-points and how they are summed. The order has less symmetry than the crystal, and these directions are for one of its domains.", "In meV per magnetic atom, the energy along b less that along [3 0 −1] is made of +0.82 from spin–orbit coupling in second variation with smearing, −0.02 from removing the smearing and −0.01 from the dipolar fields between the atoms (without a sample's shape). Half the change in each element's spin–orbit energy is Cr −0.11, Rh +0.05, Ir +0.85. That splits what two elements cause together equally between them, and would add up to the first part if second order were exact.", "Orbital moments are means over a site's atoms, projected on orthogonalised (Löwdin) atomic orbitals, in second variation, and positive where parallel to the atom's spin.", "The dipolar part is summed over the spin density of the run without spin–orbit coupling. It leaves out each atom's field on itself, taking an atom to be all the points that lie nearest to it. With touching spheres as the atoms, it would be −0.02 meV per magnetic atom, in place of −0.01.", "In its projected form, r²SCAN sees the spin density only along the direction that is being tested, so a tilt of the spins away from that direction has no exchange field. Symmetry lets the spins cant when they lie along some of these directions. The projected form leaves out the energy of that canting, which can exceed the whole anisotropy, and reverse its sign.", "The finest k-mesh has 1,568 points. The directions' energies are summed on it by tetrahedra, which have no smearing but converge more slowly with the k-mesh. The density, the spin and orbital moments and the elements' shares have a Gaussian smearing of 0.1 eV. The PAW data and the cutoff, of 627 eV, are the defaults of the DFT code.", "The remaining notes are on the crystal's structure and ground state.", "In its magnetic order, a distortion shifts atoms by up to 0.02 Å, which is averaged out in the structure that is given."]}, "run_times": {"this_property": ["r²SCAN single point (16 atoms, 196 k-points, spin-polarised): 30 s on 16 vCPUs (Intel Xeon).", "NumPy and SciPy, dipolar sum over the spin density: 4 s on 16 vCPUs (Intel Xeon).", "r²SCAN single point with force-theorem magnetic anisotropy, continued from the converged state (16 atoms, 196 k-points, 1,568-point k-mesh for the non-self-consistent bands, spin-polarised): 11 min on 16 vCPUs (Intel Xeon).", "Together these used 3.1 vCPU-hours."]}}